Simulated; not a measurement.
{"formula": "ErVO4", "space_group": "I4_1/amd", "property": "the elastic constants, and the bulk, shear and Young's moduli, in a hybrid", "method": {"name": "small strains in a hybrid, starting from the crystal as relaxed in PBE0", "program": "dft", "run_in": "PBE0", "as_run": ["The DFT code strained the relaxed crystal in PBE0. Its stresses are corrected for a coarse k-mesh by runs of r²SCAN."], "in_general": "The crystal is strained slightly along each independent direction, in the hybrid that relaxed it and its own magnetic order. Each cell's atoms are relaxed on a coarse k-mesh, and r²SCAN's change of stress on a fine one corrects for that, except in a magnetic or correlated insulator, or where a strain nearly closes r²SCAN's gap. The moduli are Hill's means at 0 K. The DFT code relaxes the crystal and each strained cell's atoms, and gives the stresses. Our own scripts combine them and fit the constants.", "caveats": ["Our PAW files hold the 4f electrons of Er in the core, as those of a trivalent ion, so its 4f moments and levels are left out unless a method treats that shell by name."]}, "notes": ["The DFT code strained the relaxed crystal in PBE0. Its stresses are corrected for a coarse k-mesh by runs of r²SCAN."], "caution": "Some of these results are doubtful; see the notes after them.", "structure": {"origin_choice": 2, "cell": {"a": 7.065, "c": 6.219}, "sites": [["Er", "4a", 0, 0.75, 0.125], ["V", "4b", 0, 0.25, 0.375], ["O", "16h", 0, 0.0658, 0.2007]], "relaxed_in": "PBE0", "starting_structure": "a measured one from the Crystallography Open Database"}, "values": {"bulk_modulus_in_GPa": 146, "shear_modulus_in_GPa": 57, "Young's_modulus_in_GPa": 152}, "notes_on_the_results": {"notes": ["Elastic constants in GPa (atoms relaxed under strains of about 1%, x along a and y in the plane of a and b): C₁₁ = 263, C₁₂ = 51.4, C₁₃ = 92.5, C₃₃ = 338, C₄₄ = 51.9, C₆₆ = 21.6.", "A polycrystal, by Hill's mean: bulk modulus 146 GPa, shear modulus 57.4 GPa, Young's modulus 152 GPa, Poisson's ratio 0.33. The crystal is so anisotropic that the mean is only a rough guide, since Reuss's and Voigt's bounds put the shear modulus between 47.9 and 66.9 GPa.", "Held at PBE0's lattice and not its own, and with its atoms relaxed, r²SCAN gives a bulk modulus of 151 GPa and a shear modulus of 57.6 GPa."]}, "run_times": {"this_calculation": ["r²SCAN relaxation in a fixed cell for the elastic constants, 3 runs (12 atoms, 5×5×5 k-mesh, 4 steps): 10 to 12 s each on 4 vCPUs (AMD EPYC), summing to 33 s.", "r²SCAN relaxation in a fixed cell for the elastic constants, 2 runs (12 atoms, 5×5×5 k-mesh, 5 steps): 7 to 23 s each on 16 vCPUs.", "PBE0 relaxation in a fixed cell for the elastic constants, 4 runs (12 atoms, 3×3×3 k-mesh): from 21 s (2 steps) to 1.9 min (5 steps) on 16 vCPUs, summing to 4.3 min.", "r²SCAN single point for the elastic constants, 8 runs (12 atoms): from 3 s (3×3×3 k-mesh) to 6 s (5×5×5 k-mesh) on 4 vCPUs (AMD EPYC), summing to 31 s.", "Together these used 81 vCPU-minutes."]}}